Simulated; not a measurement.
{"formula": "SrSnSe2", "space_group": "P2_1/c", "property": "refractive index and optical absorption", "method": {"name": "r²SCAN+rVV10 by independent particles, moved to HSE06's gap, without excitons, local fields, phonons or spin–orbit coupling", "program": "dft", "known_error": "In our tests on 54 crystals with direct gaps over 1.2 eV, it missed the refractive index measured below the gap by 3% on average, while Abbe numbers were about a quarter too high, and absorption near the edge was often only half the measured."}, "notes": ["The onsets share the error of HSE06's gap. In our tests on 150 semiconductors to which it gave 1 to 4 eV, HSE06 missed the measured gap by 0.3 eV on average, and was up to about 1 eV too narrow in ionic ones.", "Coordinates of k are in the reciprocal axes of the conventional cell.", "The remaining notes are on the crystal's structure and ground state.", "The gap in r²SCAN+rVV10 is typically 20 to 30% too narrow, by our tests."], "caution": "Some of these results are doubtful; see the notes after them.", "structure": {"cell": {"a": 6.181, "b": 12.275, "c": 6.206, "beta": 94.65}, "sites": [["Sr", "4e", 0.0344, 0.1242, 0.2638], ["Sn", "4e", 0.4795, 0.63, 0.7103], ["Se", "4e", 0.0774, 0.1235, 0.7674], ["Se", "4e", 0.462, 0.6478, 0.1529]], "relaxed_in": "r²SCAN+rVV10", "starting_structure": "a guess, made by putting other elements into a known structure and scaling its cell"}, "values": {"refractive_index_at_long_wavelengths": 3.01, "electronic_permittivity": 9.08, "refractive_index_at_589_nm": 3.82, "refractive_index_at_589_nm_by_polarisation": {"along b": 3.52, "at 17° from c": 3.82, "at 13° from a": 4.12}, "birefringence_at_long_wavelengths": 0.135, "birefringence_at_589_nm": 0.598, "abbe_number": null, "onset_of_direct_absorption_at_1_per_μm_eV": 1.58, "onset_above_band_gap_eV": 0.11, "onset_of_direct_absorption_at_10_per_μm_eV": 1.99, "direct_absorption_at_589_nm_per_μm": 12, "efficiency_of_an_ideal_solar_cell_0.5_μm_thick_by_direct_absorption_percent": 28.1}, "ground_state": {"method": "r²SCAN+rVV10", "program": "dft", "energy_above_hull_meV_per_atom": 9, "magnetic_order": "none"}, "notes_on_the_results": {"notes": ["Every transition is moved up by 0.21 eV, which makes the least direct gap 1.53 eV, as in HSE06. The band gap in HSE06 is 1.47 eV, and without phonons nothing is absorbed between the two.", "The transition across r²SCAN+rVV10's least direct gap, at a point near k = (0.5, 0, −0.39), is allowed: its Kane energy 2|p|²/m is 1.88 eV, as a mean over polarisations.", "Some polarisation reaches 1 per μm at 1.54 eV, and at 1.88 eV all of them do, a spread of 0.34 eV. The first polarisation lies nearly perpendicular to the ab plane and the last at 3° from a, 90° apart.", "Up to 9 eV, the mean ε₂, smoothed by 0.1 eV, has peaks of 11 at 2.8 eV and 10 at 4.0 eV.", "Light of 589 nm lies above the direct gap, so the index there is the real part of a complex one, which we haven't tested and which can change fast with the wavelength. The mean index doesn't rise from 656 nm to 486, where it is 3.77 and 3.67, so it has no Abbe number.", "Sunlight (AM1.5G) offers 30.0 mA/cm² above the band gap of 1.47 eV, of which a film 500 nm thick on a mirror, with no reflection at its front, absorbs 26.1 by direct transitions. With only the radiative loss of a perfect absorber with that gap, a film's efficiency would be 28.1%.", "Spin–orbit coupling, which is left out, narrows the least direct gap by 0.05 eV, and may move the onsets by as much."]}, "run_times": {"this_property": ["HSE06 single point with band energies (16 atoms, 40 k-points, bands at 6 k-points): 20 s on 32 vCPUs (AMD EPYC).", "r²SCAN+rVV10 single point with independent-particle optics (16 atoms, 48 k-points, 24-point k-mesh for the optics, 215 bands, k·p interpolation between the k-points): 27 s on 16 vCPUs (AMD EPYC).", "r²SCAN+rVV10 single point with independent-particle optics (16 atoms, 48 k-points, 1 k-point for the optics, 46 empty bands): 31 s on 16 vCPUs (Intel Xeon).", "Together these used 26 vCPU-minutes."]}}